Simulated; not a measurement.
{"formula": "NiNb2O6", "space_group": "C2/m", "property": "dielectric response", "method": {"name": "r²SCAN+U (U = 2.4 eV on Ni) finite displacements for the vibrations and the Born charges, by forces and Berry phases, and HSE06 perturbation theory for the electronic permittivity, at 0 K, in its magnetic order", "program": "dft", "known_error": "In our tests of this method on magnetic insulators in which HSE06 gave a value, most of them with a U, the electronic permittivity was typically 5% from the measured one (12 crystals, whose mean errors reached 10%), and the static one typically 7% (15, many measured at room temperature, whose mean errors reached 21%)."}, "notes": ["Perturbation theory here doesn't take r²SCAN with spin, so the electronic permittivity is HSE06's, on the same structure.", "The indices and the reflectance, at normal incidence, hold well below the gap and above the vibrations, and the polarisability is by Clausius and Mossotti's relation. A single permittivity is a mean over directions, and the single index and the reflectance follow from the mean electronic permittivity. The principal indices are listed lowest first, and the birefringence is their spread.", "Tensors have x along a and y in the plane of a and b, and a Born tensor is that of the atom at its site's listed position, with a row for each direction of the field. An element's sites are numbered in the structure's order.", "The listed frequencies are harmonic, at Γ and transverse, with each degenerate set given once, and a negative one is imaginary. Stability away from Γ wasn't calculated.", "The remaining notes are on the crystal's structure and ground state.", "In our tests on oxides of divalent Mn or Ni, the gap in r²SCAN with a U was mostly too narrow, by up to 1.8 eV.", "r²SCAN+U can choose the wrong magnetic order, or give one to a crystal that really has none."], "structure": {"cell": {"a": 9.07, "b": 6.591, "c": 7.371, "beta": 112.35}, "sites": [["Ni", "4i", 0.3407, 0, 0.8377], ["Nb", "2a", 0, 0, 0], ["Nb", "2c", 0, 0, 0.5], ["Nb", "4i", 0.3457, 0, 0.3155], ["O", "4g", 0, 0.2908, 0], ["O", "4i", 0.1057, 0, 0.3011], ["O", "4i", 0.2332, 0, 0.0396], ["O", "4i", 0.4327, 0, 0.6236], ["O", "8j", 0.1571, 0.2003, 0.6593]], "relaxed_in": "r²SCAN+U (U = 2.4 eV on Ni)", "starting_structure": "a calculated one from the Materials Project"}, "values": {"static_permittivity": null, "electronic_permittivity": 5.4, "ionic_permittivity": null, "refractive_index": 2.32, "principal_refractive_indices": [2.122, 2.384, 2.451], "birefringence": 0.329, "reflectance_below_the_gap": 0.159, "electronic_polarisability_Å3_per_formula_unit": 14.5, "static_permittivity_tensor": null, "electronic_permittivity_tensor": [[5.03, 0, 0.59], [0, 6.01, 0], [0.59, 0, 5.15]], "born_charges_e": [{"site": "Ni", "mean": 2.42, "tensor": [[2.44, 0, 0.02], [0, 2.37, 0], [0, 0, 2.46]]}, {"site": "Nb1", "mean": 7.19, "tensor": [[6.46, 0, 0.7], [0, 7.62, 0], [3.04, 0, 7.5]]}, {"site": "Nb2", "mean": 8.11, "tensor": [[7.57, 0, -0.48], [0, 9.25, 0], [-0.25, 0, 7.52]]}, {"site": "Nb3", "mean": 7.03, "tensor": [[6.27, 0, 2.58], [0, 8.56, 0], [1.41, 0, 6.25]]}, {"site": "O1", "mean": -2.54, "tensor": [[-1.46, 0, -0.21], [0, -4.53, 0], [-0.38, 0, -1.64]]}, {"site": "O2", "mean": -3.2, "tensor": [[-4.2, 0, 0.96], [0, -1.32, 0], [0.66, 0, -4.07]]}, {"site": "O3", "mean": -2.74, "tensor": [[-3.26, 0, -1.18], [0, -1.15, 0], [-1.04, 0, -3.8]]}, {"site": "O4", "mean": -2.39, "tensor": [[-3.11, 0, -0.7], [0, -1.34, 0], [-0.55, 0, -2.73]]}, {"site": "O5", "mean": -3.12, "tensor": [[-1.84, -0.56, -0.79], [-0.88, -5.51, -1.32], [-0.75, -0.75, -1.99]]}], "infrared_active_frequencies_cm-1": [-104, -98, 58, 135, 165, 189, 196, 230, 248, 257, 267, 274, 294, 304, 333, 375, 383, 395, 423, 429, 462, 483, 526, 540, 603, 653, 786], "permittivity_that_each_adds": null, "other_optical_frequencies_cm-1": [130, 132, 151, 183, 208, 241, 242, 254, 297, 304, 319, 389, 412, 422, 436, 460, 476, 508, 524, 613, 671, 701, 785, 841], "highest_polar_longitudinal_frequency_cm-1": 844}, "measured": ["Measured on NiNb2O6 (columbite, orthorhombic, Pbcn): highest zone-centre phonon 882 cm⁻¹ (powder, 300 K, micro-Raman)."], "ground_state": {"method": "r²SCAN+U", "program": "dft", "energy_above_hull_meV_per_atom": 65, "magnetic_order": "antiferromagnetic"}, "notes_on_the_results": {"notes": ["The static permittivity is too unsure to count as a result. A vibration at Γ is imaginary, at 104i cm⁻¹, so in r²SCAN+U the crystal would distort, unless zero-point motion or heat holds it. The ions' response holds only at a minimum. Moving the atoms along the vibration at 104i cm⁻¹ would lower the space group to C2. From the electrons and the real vibrations alone, the static permittivity would be 39.2 along b, and from 20.7 to 194 in the plane of a and c, with a mean of 84.5. That leaves out a polar vibration that came out imaginary or at zero, so a real crystal's value may be far higher for a field along that vibration's dipole.", "The lowest optical vibration's kinetic energy is 68% Nb and 25% O, and the highest one's 100% O.", "By site, the lowest vibration's kinetic energy is 37% Nb2, 23% Nb3 and 11% O5.", "The structure's symmetry forbids piezoelectricity.", "For comparison, the crystal was relaxed again and calculated wholly in PBEsol, with a U of 6.2 eV on Ni. Its volume there is 0.5% smaller. Its gap on the k-mesh is then 1.97 eV. That gives a mean electronic permittivity of 6.46 and no firm static one, with the lowest vibration at 88i cm⁻¹. That relaxation, and any run in PBEsol with phonons or Berry phases, count in this record's times, but not in its values.", "The remaining notes are on the crystal's structure and ground state.", "The crystal lies 65 meV per atom above another structure of this formula, a measured one (COD 2002316) in space group Pbcn."]}, "run_times": {"this_property": ["r²SCAN+U finite-difference Γ-point phonons with their ground state (18 atoms, 75 k-points, spin-polarised): 14 min on 16 vCPUs (Intel Xeon).", "r²SCAN+U single point with Berry-phase polarisation, 34 runs (18 atoms, 100 k-points, spin-polarised): 10 to 37 s each on 16 vCPUs, summing to 11 min.", "HSE06 single point (18 atoms, 30 k-points, spin-polarised): 28 s on 16 vCPUs (AMD EPYC).", "HSE06 DFPT permittivity and Born charges with their ground state (18 atoms, 30 k-points, further k-points of its own for the field's response, spin-polarised): 8.7 min on 32 vCPUs (Intel Xeon).", "PBEsol+U single point (18 atoms, 48 k-points, spin-polarised): 19 s on 4 vCPUs (Intel Xeon).", "PBEsol+U single point (18 atoms, 192 k-points, spin-polarised): 10 s on 16 vCPUs (AMD EPYC).", "PBEsol+U relaxation (18 atoms, 48 k-points, spin-polarised, 7 steps): 12 s on 16 vCPUs (AMD EPYC).", "PBEsol+U single point with band energies, 2 runs (18 atoms, 192 k-points, spin-polarised): 21 s (bands at 122 k-points) and 21 s (bands at 45 k-points) on 16 vCPUs (AMD EPYC).", "PBEsol+U DFPT Γ-point phonons, permittivity and Born charges with their ground state (18 atoms, 75 k-points, further k-points of its own for the field's response, spin-polarised): 1.7 min on 16 vCPUs (AMD EPYC).", "Together these used 12 vCPU-hours."]}}